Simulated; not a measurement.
{"formula": "Mo2SeS3", "space_group": "P3m1", "property": "point defect", "of": {"defect": "Ni on Mo's site", "site": ["Mo", "1b", "1/3", "2/3", 0.4899]}, "method": {"name": "HSE06 supercell at one k-point, with the atoms held where r²SCAN+rVV10 left them after a search in PBEsol, and corrected for its size", "program": "VASP 6.6.1, with our DFT code for the band gap and the permittivities, and pydefect 0.10.1 for the correction", "known_error": "Twelve levels of V to Ni in five semiconductors, none an oxide or halide, lay 0.2 eV too near the valence band on average and up to 0.75."}, "notes": ["Charges from +2 to −4 were calculated, in a supercell of 54 atoms whose images lie 9.6 Å apart. There, at one mean-value k-point, away from Γ, VASP relaxed 35 defect structures with PBEsol, and then, with r²SCAN+rVV10, the best at each charge that the defect held. A relaxation stops, often at its first step in the second functional, once it is predicted to gain under 4 meV more in the first or 8 meV in the second, and that gain is counted. One that runs out of steps may have up to 50 meV left. The size correction (after Kumagai and Oba) uses a static permittivity of 6.1 to 15.4 by axis. Of two sites it is on the one that is lowest at a charge of −2, by 0.04 eV in PBEsol. Its other charges were started only there, and on another site its levels may differ.", "Only the nearest neighbours are listed, so longer bonds may be left out."], "caution": "The crystal's structure or ground state is in some doubt; see the notes after the results.", "structure": {"cell": {"a": 3.205, "c": 12.595}, "sites": [["Mo", "1a", 0, 0, 0], ["Mo", "1b", "1/3", "2/3", 0.4899], ["Se", "1a", 0, 0, 0.6252], ["S", "1a", 0, 0, 0.3682], ["S", "1b", "1/3", "2/3", 0.1228], ["S", "1b", "1/3", "2/3", 0.8773]], "relaxed_in": "r²SCAN+rVV10", "starting_structure": "a calculated one from the Materials Project"}, "values": {"host_band_gap_eV": 1.17, "stable_charges": null, "transition_levels": [{"charges": "+1/0", "above_valence_band_eV": null, "below_conduction_band_eV": null}, {"charges": "0/-1", "above_valence_band_eV": 0.76, "below_conduction_band_eV": 0.41}]}, "ground_state": {"method": "r²SCAN+rVV10", "program": "our DFT code", "energy_above_hull_meV_per_atom": 7, "magnetic_order": "none"}, "notes_on_the_results": {"notes": ["VASP then ran HSE06 on four of the defect's structures and on the perfect cell, with the atoms held. Those are the states that were stable in r²SCAN or might become so, and the hybrid hasn't tested any other charge. The valence-band top is the perfect cell's highest level, moved by r²SCAN's step from its k-point to the true top, and the gap of 1.2 eV is HSE06's by our DFT code.", "The level (0/−1) lies 0.76 eV above the valence-band top and 0.41 eV below the conduction-band bottom.", "At a charge of −1, with one unpaired electron and 68% of the atoms' spin on two Mo, it has 3 S at 2.19 to 2.34 Å and 2 Se at 2.34 Å, where Mo had 3 S at 2.40 Å and 3 Se at 2.52 Å, and lies 0.6 Å off the site. At a charge of 0, with two unpaired electrons and 76% of the atoms' spin on four Mo, it has 3 S at 2.19 to 2.34 Å and 2 Se at 2.36 Å, where Mo had 3 S at 2.40 Å and 3 Se at 2.52 Å, and lies 0.6 Å off the site. At a charge of +1, with one unpaired electron and 73% of the atoms' spin on two Mo, it has 3 S at 2.20 to 2.36 Å and 2 Se at 2.38 Å, where Mo had 3 S at 2.40 Å and 3 Se at 2.52 Å, and lies 0.5 Å off the site.", "Where Ni has a partly filled d or f shell, its levels are less sure, since its structures and spins are r²SCAN's, and a hybrid too can misplace such a shell. Not every starting structure settled in the search for a distortion that traps a hole at a charge of −2, so a lower state at a charge of −1 may have been missed.", "At least one of VASP's SCFs in the hybrid diverged. Our script discards such an SCF and tries again, with gentler mixing or else by direct minimisation (ALGO = All), which the inputs here may not show. A retry can fail too, or end in an electronic state that isn't the lowest.", "With two or more holes, this defect may have a lower structure than the search found, since the atoms around it can then bond or move in more ways than were tried. So the values that this is likeliest to change aren't given, and the others are for the structures that were found.", "The remaining notes are on the crystal's structure and ground state.", "An estimate puts this formula's other structure higher. It rests on a stored DFT result in our DFT code's r²SCAN, shifted by a fit to the scale of our DFT code's r²SCAN+rVV10. Only the shift depends on a structure that a learned potential relaxed.", "At its size, the gap in r²SCAN+rVV10 is typically 20 to 40% too narrow, by our tests, and can be under half the real one."]}, "run_times": {"this_property": ["Our DFT code, r²SCAN single point, 2 runs (6 atoms): 5 s (98 k-points) and 9 s (432 k-points) on 4 vCPUs (Intel Xeon).", "Our DFT code, r²SCAN single point with band energies, 3 runs (6 atoms, 225 k-points): from 6 s (bands at 4 k-points) to 17 s (bands at 179 k-points) on 4 vCPUs, summing to 31 s.", "Our DFT code, HSE06 single point with band energies (6 atoms, 225 k-points, bands at 2 k-points): 55 s on 16 vCPUs (AMD EPYC).", "Our DFT code, HSE06 single point (6 atoms, 225 k-points): 40 s on 16 vCPUs (AMD EPYC).", "Our DFT code, r²SCAN DFPT Γ-point phonons, permittivity and Born charges with their ground state (6 atoms, 225 k-points, 225-point k-mesh for the density and further k-points of its own for the field's response): 19 s on 16 vCPUs (AMD EPYC).", "pydefect, finite-size charge corrections, 43 runs: 2 to 4 s each on 4 vCPUs, summing to 1.7 min.", "Its runs, timed or not, include those on the perfect crystal, and the semilocal search for the defect's structures."]}}